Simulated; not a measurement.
{"formula": "InAl3Sb4", "space_group": "P-43m", "property": "surface energy and band edges", "of": {"face": "(1 0 0)", "terminations": ["2 Sb, with 2 Al at 1.51 Å beneath it as cut", "InAl, with 2 Sb at 1.61 Å beneath it as cut"]}, "method": {"name": "r²SCAN+rVV10 on a slab", "program": "dft"}, "notes": ["The cut breaks 5.1 Al–Sb (2.68 Å) and 5.1 In–Sb (2.79 Å) bonds per nm², for the two new faces together.", "The slab's two sides differ, so its energy and stress are their means, and any pair of numbers is in the order of the terminations.", "The slab is bare and stoichiometric. A learned potential (PET-OMat) chose its cut.", "The values leave out spin–orbit coupling.", "The remaining notes are on the crystal's structure and ground state.", "Without spin–orbit coupling, a narrow gap in r²SCAN+rVV10 of a compound of Sb, Te, Hg or Tl can be too wide as well as too narrow.", "With spin–orbit coupling a gap in r²SCAN+rVV10 is usually too narrow, so it needn't be nearer the real one than the gap without."], "caution": "Some of these results are doubtful; see the notes after them.", "structure": {"cell": {"a": 6.245}, "sites": [["In", "1a", 0, 0, 0], ["Al", "3c", 0, 0.5, 0.5], ["Sb", "4e", 0.2582, 0.2582, 0.2582]], "relaxed_in": "r²SCAN+rVV10", "starting_structure": "an ordered model of a disordered alloy, made by putting other elements into a structure from the Materials Project or the Crystallography Open Database and relaxing it with the learned potential PET-OMat", "slab": {"atoms": 48, "thickness_A": 18.7, "surface_cell": {"a": 8.83, "b": 8.83, "gamma": 90.0}}}, "values": {"mean_surface_energy_J_per_m2": null, "ionisation_energy_eV": null, "electron_affinity_eV": null}, "ground_state": {"method": "r²SCAN+rVV10", "program": "dft", "energy_above_hull_meV_per_atom": 6, "magnetic_order": "none"}, "notes_on_the_results": {"notes": ["As cut, the slab has an electric field inside, from a polar cut or from charge that passes between its sides, and it wasn't relaxed. Another termination of this face needn't have one. Such a field tilts a slab's levels, and makes its energy depend on its thickness. So its figures are unreliable, and none is given as a value."], "on_the_method": {"known_error": "None applies, since it gives no value."}}, "run_times": {"this_property": ["The learned potential PET-OMat, first guess at the structure, which DFT may not use (8 atoms): 9 s on 4 vCPUs (AMD EPYC).", "The learned potential PET-OMat, screening and relaxations of candidate slabs, 4 runs (at most 128 atoms): from 56 s (1 face) to 3.4 min (9 faces) on 16 vCPUs (Intel Xeon), summing to 6.6 min.", "r²SCAN+rVV10 single point, 24 runs: from 14 s (24 atoms, 25 k-points, cell with vacuum) to 4.1 min (80 atoms, 28 k-points, cell with vacuum) on 16 vCPUs (AMD EPYC), summing to 22 min.", "r²SCAN+rVV10 single point, 16 runs: from 6 s (8 atoms, 4×4×4 k-mesh) to 74 s (8 atoms, 882 k-points) on 4 vCPUs (AMD EPYC), summing to 5.9 min.", "r²SCAN+rVV10 relaxation in a fixed cell, 8 runs (cell with vacuum): from 16 s (16 atoms, 9 k-points, 8 steps) to 70 s (48 atoms, 8 k-points, 7 steps) on 16 vCPUs (AMD EPYC), summing to 5.4 min.", "r²SCAN+rVV10 single point with band energies, 4 runs (cell with vacuum): from 26 s (24 atoms, 25 k-points, bands at 13 k-points) to 2.0 min (48 atoms, 15 k-points, bands at 17 k-points) on 16 vCPUs (AMD EPYC), summing to 4.9 min.", "r²SCAN+rVV10 single point with band energies, 2 runs (8 atoms, bands at 1 k-point): 7 s (54 k-points) and 7 s (32 k-points) on 4 vCPUs (AMD EPYC).", "HSE06 single point (8 atoms, 54 k-points): 11 s on 16 vCPUs (AMD EPYC).", "HSE06 single point, 4 runs (cell with vacuum): from 2.5 min (16 atoms, 9 k-points) to 19 min (32 atoms, 6 k-points) on 16 vCPUs (AMD EPYC), summing to 39 min.", "Together these used 21 vCPU-hours.", "These runs were for 8 cuts of its faces together."]}}